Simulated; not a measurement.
{"formula": "NiAuO2", "space_group": "P6_3/mmc", "property": "electric field gradients and quadrupole couplings", "method": {"name": "r²SCAN+U (U = 2.4 eV on Ni)", "program": "our DFT code", "known_error": "These runs use our DFT code's usual PAW data, as the ground state did."}, "notes": ["The gradients are for atoms at rest. Vzz is the tensor's principal value of largest size. A coupling is the size of eQVzz/h, for the isotope's tabulated quadrupole moment Q (Stone, IAEA, INDC(NDS)-0833, 2021).", "Spin–orbit coupling is left out, which can move the gradients at and beside Au. In our tests it moved some heavy elements' by next to nothing, and Bi's in Bi₂Se₃ by over half.", "The gradients are those of the magnetic state, whose order, uneven filling of the orbitals or slight distortion can give a site a gradient or an asymmetry that the structure's symmetry forbids. Where it makes a site's atoms differ, the largest is given. An NQR line leaves out the hyperfine field of that order, which would split it.", "The remaining notes are on the crystal's structure and ground state.", "r²SCAN+U can choose the wrong magnetic order, or give one to a crystal that really has none."], "caution": "Some of these results are doubtful; see the notes after them.", "structure": {"cell": {"a": 2.981, "c": 12.027}, "sites": [["Ni", "2a", 0, 0, 0], ["Au", "2c", "1/3", "2/3", 0.25], ["O", "4f", "1/3", "2/3", 0.0837]], "relaxed_in": "r²SCAN+U (U = 2.4 eV on Ni)", "starting_structure": "a calculated one from the Materials Project"}, "values": {"sites": {"Ni": {"Vzz_1e21_V_per_m2": 0.48, "asymmetry": 0.0, "isotope": "61Ni", "quadrupole_coupling_size_MHz": 1.88, "highest_NQR_line_MHz": 0.938}, "Au": {"Vzz_1e21_V_per_m2": -27.3, "asymmetry": 0.0, "Vzz_axis": "along c (towards a neighbouring O)", "isotope": "197Au", "quadrupole_coupling_size_MHz": 361, "highest_NQR_line_MHz": 181}, "O": {"Vzz_1e21_V_per_m2": 6.2, "asymmetry": 0.0, "isotope": "17O", "quadrupole_coupling_size_MHz": 3.84, "highest_NQR_line_MHz": 1.15}}}, "ground_state": {"method": "r²SCAN+U", "program": "our DFT code", "energy_above_hull_meV_per_atom": 0, "magnetic_order": "ferromagnetic"}, "notes_on_the_results": {"notes": ["By Löwdin's projections in our DFT code, Au's d orbitals hold 9.38 electrons, and dxy + dx²−y² − (dxz + dyz)/2 − dz² is +0.46, with z along the axis of Vzz. These counts move charge from anions to cations, so they compare only between sites with like neighbours, and to about 0.03 electron. A positive imbalance makes Vzz more positive, but uneven p orbitals, which aren't counted, often outweigh it.", "The gradient at Au is less sure than the known error says. Those of linear gold(I) were 11 to 38% too small, and those of square-planar gold(III) up to 1.9 mm/s off, most of all where the measured one is near zero.", "The gradient at Ni is less sure than the known error says. In our repeats of gradients over 0.3 × 10²¹ V/m² that passed our other checks, our DFT code's and VASP's sizes differed by over a quarter at 17 of 48 sites of Ni, against 4% of the sites of most other elements.", "At Ni and O, a coarser mesh of k-points may change the gradient by up to a quarter, or by 0.04 × 10²¹ V/m² where it is small.", "The remaining notes are on the crystal's structure and ground state.", "The electrons with a U may settle in several states, and this is the lowest that a search found in this cell.", "The crystal comes out as a metal with its U, which suits insulators: a U favours moments, and an order of charges or orbitals that would open a gap can be missed."]}, "run_times": {"this_property": ["Our DFT code, r²SCAN+U single point with electric field gradients (8 atoms, 5,103 k-points, spin-polarised): 3.8 min on 4 vCPUs (Intel Xeon).", "Our DFT code, r²SCAN+U single point with electric field gradients on a coarser k-mesh as a check (8 atoms, 2,646 k-points, spin-polarised): 3.4 min on 4 vCPUs (Intel Xeon).", "Our DFT code, r²SCAN+U single point (8 atoms, 1,200 k-points, spin-polarised): 69 s on 4 vCPUs (AMD EPYC).", "Together these used 33 vCPU-minutes."]}}